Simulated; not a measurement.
{"formula": "Sr2SiO3Cl2", "space_group": "I4/m", "property": "band gap under pressure", "method": {"name": "r²SCAN, from cells of slightly less and more volume with the shape and atoms relaxed, at 0 K", "program": "dft", "known_error": "In our tests of r²SCAN on nine mostly stiff crystals without moments, the gap's dE/d ln V was on average 1.0 eV from the measured one and its dE/dP 7 meV per GPa, though a soft crystal's error per GPa can be many times that."}, "notes": ["The remaining notes are on the crystal's structure and ground state.", "The gap in r²SCAN is typically 20 to 30% too narrow, by our tests."], "structure": {"cell": {"a": 11.207, "c": 9.528}, "sites": [["Sr", "16i", 0.0823, 0.2512, 0.2304], ["Si", "8h", 0.3179, 0.4044, 0], ["O", "8h", 0.3366, 0.5508, 0], ["O", "16i", 0.1281, 0.7549, 0.3538], ["Cl", "4d", 0, 0.5, 0.25], ["Cl", "4e", 0, 0, 0.2029], ["Cl", "8h", 0.1, 0.7453, 0]], "relaxed_in": "r²SCAN", "starting_structure": "a calculated one from the Materials Project"}, "values": {"gap_slope_with_pressure_meV_per_GPa": 49.9, "gap_slope_with_log_volume_eV": -3.08, "least_direct_gap_slope_with_log_volume_eV": -3.09, "hydrostatic_bulk_modulus_GPa": 61.8}, "ground_state": {"method": "r²SCAN", "program": "dft", "energy_above_hull_meV_per_atom": 0, "band_gap_eV": 5.88, "magnetic_order": "none"}, "notes_on_the_results": {"notes": ["With 2% less and more volume (steps of 0.02 in ln V), and the shape and atoms relaxed, the pressure changes by +1.29 and −1.18 GPa, which is a bulk modulus of 61.8 GPa. Each 1% of volume changes a by 0.27% and c by 0.46%.", "The r²SCAN gap changes by +59 meV when squeezed and by −64 meV when stretched, so dE/d ln V is −3.08 eV and dE/dP is 49.9 meV per GPa.", "The least direct gap changes by +59 meV when squeezed and by −65 meV when stretched, so its dE/d ln V is −3.09 eV and its dE/dP is 50.1 meV per GPa."]}, "run_times": {"this_property": ["r²SCAN relaxation in a fixed cell, 5 runs (32 atoms, 4×4×4 k-mesh): from 13 s (1 step) to 26 s (5 steps) on 16 vCPUs (AMD EPYC), summing to 1.7 min.", "r²SCAN single point with band energies, 3 runs (32 atoms, 3×3×3 k-mesh, bands at 9 k-points): 9 to 10 s each on 16 vCPUs (AMD EPYC), summing to 28 s.", "Together these used 35 vCPU-minutes."]}}